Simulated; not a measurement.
{"formula": "MnNi4Si", "space_group": "C2/m", "property": "orbital make-up of the electronic states", "method": {"name": "r²SCAN, with Löwdin's projections of the states", "program": "our DFT code", "known_error": "In our tests on 61 crystals, our DFT code and VASP agreed within 0.05 eV on a centre and 1 point on a share nine times in ten, but another choice of orbitals often changes a share by 10 to 60% of itself, and typically moves a centre by 0.1 eV, or by 0.3 for an early metal's d and 0.7 for a metal's p."}, "notes": ["Our DFT code projects the states on free atoms' orbitals, made orthogonal by Löwdin's method, and our own script averages over energy, so counts and shares are approximate.", "A shell's centre is the mean energy of the middle 80% of its filled states, over all its element's atoms, and its marks are the means around their 10% and 90% points. Its count includes its share of the bonds, so a formally empty shell has one too.", "Energies are from the Fermi level, and states are counted down to −12 eV, or −17 for Si 3p. A shell may have gaps between its marks, so its centre is a mean and needn't be a level. Weight in a distant band can pull a mark far out, and the centre too.", "Densities of states are of both spins, and are converged to about 5%, except beside narrow peaks and in dips. Those at the Fermi level are averaged over about 0.1 eV, so beside a steep edge they take in its tail.", "The rest of the states lies in shells that aren't named, such as most elements' outer s, or in no orbital, as between the atoms. Most metals' empty p shells aren't projected on, so their neighbours' counts and shares take in part of that weight.", "The remaining notes are on the crystal's structure and ground state.", "r²SCAN can give a metal moments that are too large, or that the real one lacks, and can choose the wrong order."], "values": {"filled_shells": {"Mn 3d": {"electrons_per_atom": 5.7, "centre_eV": -2.97, "lower_mark_eV": -4.9, "upper_mark_eV": -1.0}, "Ni 3d": {"electrons_per_atom": 8.9, "centre_eV": -2.11, "lower_mark_eV": -4.1, "upper_mark_eV": -0.7}, "Si 3p": {"electrons_per_atom": 3.2, "centre_eV": -4.93, "lower_mark_eV": -7.1, "upper_mark_eV": -1.8}}, "states_at_the_fermi_level_per_eV_per_atom": 0.48, "mean_states_per_eV_per_atom_in_ranges_from_the_fermi_level": {"−1.5 to 0 eV": 1.61, "−0.3 to 0 eV": 0.58, "0 to 0.3 eV": 0.42, "0 to 1.5 eV": 0.5}, "shares_at_the_fermi_level_percent": {"Ni 3d": 68, "Mn 3d": 11, "Si 3p": 8, "the rest": 13}, "states_at_the_fermi_level_per_eV_per_atom_of_its_element": {"Mn 3d": 0.31, "Ni 3d": 0.49, "Si 3p": 0.22}}, "structure": {"cell": {"a": 7.931, "b": 3.393, "c": 5.121, "beta": 107.97}, "sites": [["Mn", "2a", 0, 0, 0], ["Ni", "4i", 0.3361, 0, 0.6602], ["Ni", "4i", 0.3358, 0, 0.173], ["Si", "2c", 0, 0, 0.5]], "relaxed_in": "r²SCAN", "starting_structure": "a calculated one from the Alexandria database"}, "ground_state": {"method": "r²SCAN", "program": "our DFT code", "energy_above_hull_meV_per_atom": 82, "magnetic_order": "antiferromagnetic"}, "notes_on_the_results": {"notes": ["Within 1.5 eV of the Fermi level the density of states, per eV and atom and averaged over about 0.1 eV, is highest (2.18) at −0.90 eV. Within 1.5 eV of the Fermi level it is lowest (0.40) at +0.25 eV."]}, "run_times": {"this_property": ["Our DFT code, r²SCAN single point with density of states (12 atoms, 385 k-points, 2,394-point k-mesh for the density of states, spin-polarised): 2.1 min on 16 vCPUs (AMD EPYC)."]}}